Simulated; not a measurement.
{"formula": "K2SO4", "space_group": "Pnma", "property": "the electronic and static permittivities, Born charges and optical vibrations at Γ", "method": {"name": "the dielectric response, starting from the crystal as relaxed in RPBE", "program": "our DFT code", "run_in": "RPBE", "as_run": ["Our DFT code calculated the response to a field and the vibrations at Γ by perturbation theory in RPBE, for the relaxed crystal."], "by_quantity": ["birefringence: RPBE, of the electrons alone, at long wavelengths; in size", "refractive index: RPBE, of the electrons alone, at long wavelengths"], "in_general": "Perturbation theory gives the electronic permittivity and, except in most magnets, the Born charges. Where it can't take the ground state's functional, another stands in. Harmonic vibrations give the ions' part. Against measurements, r²SCAN's electronic permittivity was typically 5% off (HSE06's 2%), at worst 31% high or 66% low, and the top frequency 3%. Across 120 crystals, r²SCAN's static permittivity was typically 4% off below 20, and 21% above. Our DFT code gives the electrons' response and force constants. A repeat uses VASP. Our own scripts take slopes where runs give only forces or Berry phases, impose symmetry and sum rules, find the modes, and apply Gonze and Lee's formulas."}, "notes": ["Our DFT code calculated the response to a field and the vibrations at Γ by perturbation theory in RPBE, for the relaxed crystal."], "caution": "Some of these results are doubtful; see the notes after them.", "structure": {"cell": {"a": 7.855, "b": 6.039, "c": 10.633}, "sites": [["K", "4c", -0.0048, 0.25, 0.1984], ["K", "4c", 0.3242, 0.25, 0.9204], ["S", "4c", 0.2724, 0.25, 0.587], ["O", "4c", 0.1908, 0.25, 0.4578], ["O", "4c", 0.4624, 0.25, 0.5749], ["O", "8d", 0.2153, 0.0457, 0.6572]], "relaxed_in": "RPBE", "starting_structure": "a measured one from the Crystallography Open Database"}, "values": {"electronic_permittivity": 2.17, "static_permittivity": 9.6, "refractive_index": 1.473, "birefringence": 0.004, "lowest_optical_vibration_at_Γ_in_cm⁻¹": 12, "highest_vibration_at_Γ_without_the_longitudinal_shift_in_cm⁻¹": 1097, "highest_vibration_at_Γ_with_the_longitudinal_shift_in_cm⁻¹": 1116}, "notes_on_the_results": {"notes": ["Electronic permittivity ε∞, with the ions held: 2.17 along a, 2.17 along b and 2.16 along c, with a mean of 2.17. Well below the gap and above the vibrations, the mean gives a refractive index of 1.473, and the birefringence is 0.004.", "Born charges in e, as means over directions: K1 +1.24, K2 +1.20, S +3.04, O1 −1.38 (principal values −2.12, −1.00 and −1.00), O2 −1.33 (principal values −2.16, −0.93 and −0.91), O3 −1.38 (principal values −2.20, −0.98 and −0.97).", "Static permittivity, with the ions free and the cell held: 7.75 along a, 11.3 along b and 9.86 along c, with a mean of 9.62. Of the 7.45 that the ions add to the mean, 1.65 comes from the vibration at 95 cm⁻¹ (kinetic energy 57% K, 33% O and 10% S), 1.02 from that at 47 cm⁻¹ (89% O) and 0.92 from that at 89 cm⁻¹ (60% K, 29% O and 11% S). The polar vibrations' mean frequency, weighted by what each adds and taken over inverse squares, is 78 cm⁻¹.", "Optical vibrations at Γ, without the longitudinal shift, run from 12 to 1097 cm⁻¹, and number 81. The lowest one's kinetic energy is 70% O and 20% K, and the highest one's 54% O and 46% S. With the field that a long polar wave brings, the highest frequency in any direction is 1116 cm⁻¹.", "The lowest frequency is too near zero to tell whether the crystal would distort, since for such a vibration a real one under 20 cm⁻¹ can't be told from an imaginary one."], "on_the_method": {"caveats": ["The lowest frequency is too near zero to tell whether the crystal would distort, since for such a vibration a real one under 20 cm⁻¹ can't be told from an imaginary one."]}}, "run_times": {"this_calculation": ["Our DFT code, RPBE DFPT Γ-point phonons, permittivity and Born charges with their ground state (28 atoms, 24 k-points): 4.3 min on 16 vCPUs (AMD EPYC)."]}}